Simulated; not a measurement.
{"formula": "AgTaS3", "space_group": "Cmcm", "property": "vacancy", "of": {"defect": "Ag vacancy", "charge": 0}, "method": {"name": "r²SCAN supercell, relaxed in a fixed cell", "program": "dft", "known_error": "In 25 pure metals the vacancy's energy was 0.3 eV from the measured one on average and up to 1.1 eV off; no alloy or metallic compound was checked, and of magnetic compounds only two oxides, whose O vacancies were 0.3 and 0.9 eV too high."}, "notes": ["It is in a supercell of 60 atoms that repeats every 10.2 Å.", "In the compound the chemical potential of Ag is at most its element's, and wherever it is lower, the vacancy costs less by as much.", "The values leave out spin–orbit coupling.", "The remaining notes are on the crystal's structure and ground state.", "A real form can lie above another if it is made at high pressure or temperature. DFT can also misrank two forms, as r²SCAN puts rutile above anatase, and hcp Co above bcc.", "r²SCAN puts Cu's and Ag's filled d levels too high, so such a compound's gap is typically 0.6 to 1.1 eV too narrow, and can close."], "caution": "Some of these results are doubtful; see the notes after them.", "values": {"formation_energy_with_its_atom_put_in_its_element_eV": 0.61, "the_same_with_no_atom_moved_eV": 0.68, "element_as": "fcc Ag (space group Fm-3m)", "change_of_net_moment_muB": 0.0}, "structure": {"cell": {"a": 3.387, "b": 14.137, "c": 7.781}, "sites": [["Ag", "4a", 0, 0, 0], ["Ta", "4c", 0, 0.2627, 0.25], ["S", "4c", 0, 0.8962, 0.25], ["S", "8f", 0, 0.3266, 0.5707]], "relaxed_in": "r²SCAN", "starting_structure": "a calculated one from the Materials Project"}, "ground_state": {"method": "r²SCAN", "program": "dft", "energy_above_hull_meV_per_atom": 11, "magnetic_order": "none"}, "notes_on_the_results": {"notes": ["Relaxing moves the nearest atoms: 2 S by 0.03 Å inwards.", "The defect shifts the Fermi level of so small a cell, so the energy can lie 0.5 eV above a lone defect's.", "A learned potential (PET-OMat) gave DFT its first guess, and found no other low minimum by pushing the atoms around this vacancy.", "The remaining notes are on the crystal's structure and ground state.", "The crystal's relaxation began in space group Cmc2_1 with 10 atoms in the primitive cell, and ended within 0.03 Å of the higher symmetry of space group Cmcm.", "The crystal lies 11 meV per atom above another structure of this formula, one from our own calculations in space group P-1."]}, "run_times": {"this_property": ["The learned potential PET-OMat, relaxations of a supercell with a vacancy (59 atoms, 1 defect position): 32 s on 16 vCPUs (AMD EPYC).", "r²SCAN relaxation in a fixed cell, 2 runs (3×3×3 k-mesh, 4 steps): 77 s (59 atoms) and 1.7 min (60 atoms) on 16 vCPUs (Intel Xeon).", "r²SCAN single point, 5 runs: from 48 s (10 atoms, 864 k-points) to 4.3 min (59 atoms, 144 k-points) on 16 vCPUs (Intel Xeon), summing to 11 min.", "r²SCAN single point (10 atoms, 162 k-points): 32 s on 4 vCPUs (Intel Xeon).", "Together these used 3.9 vCPU-hours.", "Its runs, timed or not, include those on the perfect crystal, but not any shared ones behind its element's energy."]}}